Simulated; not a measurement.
{"formula": "LiNiTc2O8", "space_group": "P-3m1", "property": "magnetocrystalline anisotropy and orbital moments", "method": {"name": "r²SCAN with spin–orbit coupling, by second variation with a local stand-in for r²SCAN's exchange–correlation kernel in the spins' response", "program": "dft", "known_error": "On 20 ferromagnetic metals in our tests, given their measured structures and orders, it had the measured easy direction for 15 and the anisotropy constant within a factor of two for 10, but another order can reverse its sign."}, "notes": ["The finest k-mesh has 2,304 points, with 92 empty bands and a smearing of 0.1 eV.", "An element's sites are numbered as they come in the structure.", "The remaining notes are on the crystal's structure and ground state.", "r²SCAN+U can choose the wrong magnetic order, or give one to a crystal that really has none."], "caution": "The crystal's structure or ground state is in some doubt; see the notes after the results.", "values": {"anisotropy_constant_MJ_per_m3": null}, "structure": {"cell": {"a": 5.729, "c": 5.359}, "sites": [["Li", "1a", 0, 0, 0], ["Ni", "1b", 0, 0, 0.5], ["Tc", "2d", "1/3", "2/3", 0.3392], ["O", "2d", "1/3", "2/3", 0.6548], ["O", "6i", 0.162, 0.838, 0.2548]], "relaxed_in": "r²SCAN+U (U = 2.4 eV on Ni)", "starting_structure": "a calculated one from the Alexandria database"}, "ground_state": {"method": "r²SCAN+U", "program": "dft", "energy_above_hull_meV_per_atom": 115, "magnetic_order": "ferromagnetic"}, "notes_on_the_results": {"notes": ["None of the figures below is given as a value, since it is an oxide or a halide that comes out as a metal, which is often false and then spoils the anisotropy.", "Spin–orbit coupling is added to the collinear state by second variation. In r²SCAN the spin moments within atomic spheres are Ni 1.45, Tc −0.15 μB. This calculation leaves out the U, so its moments and gap differ from the ground state's. The net spin moment gives μ₀M = 0.08 T.", "The easiest direction comes out as c. Spins along [210] cost 0.86 meV per magnetic atom more, and along b, the hardest, 0.87. The barrier between the first two is K = 0.91 MJ/m³, to within about 0.18 from the k-points and their smearing. The order has less symmetry than the crystal, and these directions are for one of its domains.", "Orbital moments within atomic spheres, in second variation, with the spins along c and then along [210], and positive where parallel to the atom's spin: Ni 0.073 and 0.077; Tc −0.026 and −0.010; O1 −0.011 and 0.001 μB.", "The remaining notes are on the crystal's structure and ground state.", "A distortion to a lower symmetry strains the crystal by up to 0.6% and shifts atoms by up to 0.02 Å, which is averaged out in the structure that is given.", "The ground state's Fermi level lies about 0.2 eV above a gap of about 2.5 eV, with 1 electron between them for every 12 atoms.", "The crystal comes out as a metal with its U, which suits insulators: a U favours moments, and an order of charges or orbitals that would open a gap can be missed."]}, "run_times": {"this_property": ["r²SCAN single point with force-theorem magnetic anisotropy, 2 runs (12 atoms, 288 k-points, spin-polarised): 72 s and 4.2 min (2,304-point k-mesh for the non-self-consistent bands) on 16 vCPUs (Intel Xeon).", "pymatgen, Ewald sums of magnetic dipoles: 1 s on 4 vCPUs (Intel Xeon).", "Together these used 87 vCPU-minutes."]}}